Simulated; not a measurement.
{"formula": "TaRu", "space_group": "Pm-3m", "property": "relaxed structure and formation energy", "method": {"name": "r²SCAN", "program": "our DFT code", "known_error": "On alloys and other crystals with few anions or none in our tests, it missed measured formation enthalpies by 0.05 eV per atom and volumes by 1.5% on average."}, "notes": ["A learned potential took the relaxation's first steps, and DFT finished it. No distortion of lower symmetry was looked for, except any that an order of spins or orbitals brings, so the crystal may be unstable against one.", "The values with spin–orbit coupling rest on a further run, with no atom moved and the spins started along c. All the others leave it out. In our tests on six compounds, our DFT code and VASP differed by 0.01 eV per atom on average in the coupling's effect on the formation energy.", "The hull is built from a list of measured and predicted phases of these elements, in the same method. Most of those were relaxed by a learned potential and then loosely by DFT, which in a few left the potential's cell as it was.", "In our tests the cohesive energies of 22 transition metals missed by 0.4 eV per atom on average, and a compound carries its elements' errors in proportion.", "The states at the Fermi level are averaged over about 0.1 eV.", "The formation energy is relative to bcc Ta and hcp Ru.", "A real form can lie above another if it is made at high pressure or temperature. DFT can also misrank two forms, as r²SCAN puts rutile above anatase, and hcp Co above bcc.", "The magnetic orders were compared without spin–orbit coupling, which is strong on Ru, and can change which is lowest.", "r²SCAN can give a metal moments that are too large, or that the real one lacks, and can choose the wrong order."], "caution": "Some of these results are doubtful; see the notes after them.", "structure": {"cell": {"a": 3.16}, "sites": [["Ta", "1a", 0, 0, 0], ["Ru", "1b", 0.5, 0.5, 0.5]], "relaxed_in": "r²SCAN", "before_relaxation": {"source": "a calculated one from the Materials Project", "space_group": "Pm-3m", "cell": {"a": 3.179}, "sites": [["Ta", "1a", 0, 0, 0], ["Ru", "1b", 0.5, 0.5, 0.5]]}}, "values": {"formation_energy_eV_per_atom": -0.33, "energy_above_hull_meV_per_atom": 98, "cohesive_energy_eV_per_atom": 7.46, "band_gap_eV": 0.0, "states_at_fermi_level_per_eV_per_atom": 0.99, "unenhanced_sommerfeld_coefficient_mJ_per_K2_per_mol_of_atoms": 2.34, "density_g_per_cm3": 14.84, "volume_Å3_per_atom": 15.78, "magnetic_order": "ferromagnetic", "kind_of_order_is_decided_in_this_method": true, "net_moment_μB_per_formula_unit": 0.54, "formation_energy_with_spin_orbit_eV_per_atom": -0.342, "band_gap_with_spin_orbit_eV": 0.0, "states_at_fermi_level_with_spin_orbit_per_eV_per_atom": 1.02, "dimensions_of_bonding": 3, "is_polar": false, "nearest_neighbours_Å": {"Ta–Ru": 2.74}, "neighbours": {"Ta": "8 Ru at 2.74 Å and 6 Ta at 3.16 Å", "Ru": "8 Ta at 2.74 Å and 6 Ru at 3.16 Å"}, "lowest_mixture_of_other_formulas": [{"formula": "Ta3Ru4", "space_group": "Pnma", "share_of_atoms": 0.636, "formation_energy_eV_per_atom": -0.403, "structure_is_by_analogy": true}, {"formula": "Ta5Ru3", "space_group": "Cmmm", "share_of_atoms": 0.364, "formation_energy_eV_per_atom": -0.357, "structure_is_from": "Alexandria"}], "energy_above_that_mixture_meV_per_atom": 56}, "measured": ["Measured at an unlisted temperature, in space group P4/mmm: a = 3.053 Å and c = 3.389 Å (Tsukamoto et al., Cryogenics, 1988; COD 1523017). The relaxed volume is 0.1% smaller. The relaxed crystal is more symmetric than the measured one: its cell's shape differs by strains of up to 7.0%.", "Measured on RuTa (L1_0, P4/mmm): density 14.83 g/cm³.", "Measured: volume 16.19 Å³/atom (diffraction)."], "notes_on_the_results": {"notes": ["In a separate calculation of its elastic constants at 0 K, a strain lowered the structure's energy, so it came out mechanically unstable. These values are for it undistorted.", "The crystal lies 98 meV per atom above another structure of this formula, one from our own calculations in space group P2/m. That structure has a formation energy of −0.429 eV per atom and 15.8 Å³ per atom, and is listed with 12 atoms in its primitive cell. On its own mesh of k-points, that structure's gap is zero in r²SCAN.", "The relaxed crystal is itself among the listed phases, one from the Materials Project, and the Materials Project or the COD lists a sample in its space group."]}, "run_times": {"relaxation_and_ground_state": ["Our DFT code, r²SCAN single point, 9 runs: from 1 s (2 atoms, 2,916 k-points, light settings) to 46 s (8 atoms, 864 k-points, spin-polarised, light settings) on 4 vCPUs (AMD EPYC), summing to 89 s.", "Our DFT code, r²SCAN single point, 2 runs (8 atoms, spin-polarised): 14 s (864 k-points, light settings) and 29 s (1,728 k-points) on 16 vCPUs.", "Our DFT code, r²SCAN relaxation, 3 runs (spin-polarised): from 9 s (2 atoms, 2,916 k-points, 4 steps) to 31 s (4 atoms, 576 k-points, 7 steps) on 4 vCPUs (AMD EPYC), summing to 54 s.", "Our DFT code, r²SCAN relaxation, 2 runs (spin-polarised): 33 s (8 atoms, 288 k-points, 7 steps) and 2.0 min (4 atoms, 3,456 k-points, 6 steps) on 16 vCPUs (AMD EPYC).", "Our DFT code, r²SCAN single point with band energies (2 atoms, 6,912 k-points, bands at 231 k-points, spin-polarised): 18 s on 4 vCPUs (AMD EPYC).", "Our DFT code, r²SCAN single point with density of states (2 atoms, 4,394 k-points, spin-polarised): 11 s on 4 vCPUs (AMD EPYC).", "Our DFT code, r²SCAN+SOC single point with density of states (2 atoms, 4,394 k-points): 37 s on 4 vCPUs (AMD EPYC).", "Together these used 66 vCPU-minutes."]}}